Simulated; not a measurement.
{"material": "amorphous SiO₂/largely crystalline HfO₂ with an oxide layer of 75% Ca and 25% Mg", "family": "dipole layers between amorphous silica and largely crystalline hafnia", "design": {"dopant": "Ca", "codopant": "Mg", "share": 25}, "added_cations_1e14_per_cm2": {"Ca": 5.44, "Mg": 1.81}, "method": "Learned potentials made this structure. NEP89 quenched the two films, and PET-MAD relaxed them, and then, with every mass set to 25 u, melted the middle of the stack at 5000 K, held it at 3200 K for 4.5 ps, cooled it to 1400 K in 9 ps and then to 100 K, and relaxed it. r²SCAN at 500 eV (PAW, Γ point, dipole correction) then relaxed it for up to 12 steps, towards 0.12 eV/Å. Atoms tagged 0 stayed where the potentials put them, and those tagged 2 moved as one body. The undoped stacks' and crystalline oxides' values were calculated beforehand in the DFT code, with the same PAW files. A threshold shift is the vacuum step of a blank, which is the same stack with a layer of HfO₂, less this stack's.", "check_against_measurements": "This method missed its check: for six elements, differences between mean shifts were 0.32 V off, where 0.25 was allowed and predicting no change gives 0.44. That supports a large change's direction, and not its size. The other quantities are unchecked. No measured shift was compared for Ca.", "limits": "There is no silicon channel, gate metal or fixed charge, and the layer was put at the interface by hand. The potentials have no explicit long-range electrostatics. PET-MAD's energies favour large dipoles more than r²SCAN's do, so it probably exaggerates differences between layers. The slab's free faces can set its gap. The melt's height is fixed by an assumed volume for each oxide, which the added thickness mostly repeats.", "note": "This is one small glass. Its step scatters from glass to glass by 0.6 to 1.2 V, depending on the layer, so only the mean of many is a prediction. A state's shares are as the DFT code divides it among the atoms, and another division would give other shares.", "zero_of_the_shifts": "The blank only adds HfO₂ to HfO₂, which should shift nothing, yet its vacuum step lies 0.26 ± 0.05 V from that of the stack with no layer, for an unknown cause. So the zero of these shifts is unsure by about that much, and those from the blank were mostly more negative than the measured ones.", "threshold_shift_of_all_cells_V": {"mean": -0.756, "standard_error": 0.079, "cells": 127, "mean_from_the_stack_with_no_layer": -0.495}, "r2SCAN": {"vacuum_step_hafnia_less_silica_eV": -2.031, "slab_gap_eV": 2.624, "highest_filled_state_shares": {"Si": 0.03, "O": 0.96, "Hf": 0.0, "Mg": 0.0, "Ca": 0.01}, "lowest_empty_state_shares": {"Si": 0.0, "O": 0.45, "Hf": 0.54, "Mg": 0.0, "Ca": 0.0}, "threshold_shift_V": 0.491, "largest_force_left_eV_per_angstrom": 0.097, "dopants": {"Ca": {"effective_coordination_number": 4.46, "oxygen_bond_angstrom": 2.301, "share_of_its_oxygens_on_Si": 0.75, "share_of_its_oxygens_on_Hf": 0.46}, "Mg": {"effective_coordination_number": 4.21, "oxygen_bond_angstrom": 2.01, "share_of_its_oxygens_on_Si": 0.67, "share_of_its_oxygens_on_Hf": 0.44}}, "Si_O_Si_bridges": 39, "oxygens_on_one_Si": 18, "O_O_bonds": 0}, "structure_from_the_learned_potentials": {"cell_angstrom": [10.5, 10.5, 29.0], "elements": "Si O Si O O O O Si Si Si O Si Si O O O O O Si O O O Si Si O O Si O O Si Si O Si O O O O O Si O O Si O O O O O Si Si O O O O Si Si O O O O O O Si Si O O O O Si O Si O O O Hf Hf O Hf Hf O Hf Hf O O O O O O O O O Hf Hf Hf O O O O O O O Hf Hf Hf Hf O O O O Hf O O O Hf O O Hf O O O O O Hf O O O O O Hf O O O O Hf O Hf Hf Hf Hf O O O O O Hf Mg O Ca O O Ca Ca Ca Ca O Mg O Ca O O O", "tags": "1111100100001101100111010101011000010011100001010010110000011100101110112221112112112111112221111212111212121111121222121121221211121111121112211111111111111111", "positions_angstrom": [[6.289, 5.978, 9.784], [8.347, 0.457, 14.788], [1.232, 2.565, 10.339], [5.076, 0.611, 14.836], [7.12, 0.274, 9.786], [4.228, 0.771, 6.158], [3.615, 0.023, 8.513], [10.328, 6.971, 10.227], [8.544, 1.323, 6.274], [1.654, 8.799, 6.778], [7.317, 7.693, 6.256], [6.32, 3.353, 6.31], [8.634, 5.521, 11.89], [7.678, 2.891, 10.121], [10.498, 6.438, 8.7], [7.312, 5.943, 11.087], [9.107, 7.935, 10.601], [3.289, 8.769, 6.609], [4.272, 9.977, 7.128], [5.258, 7.165, 10.07], [2.616, 10.369, 14.576], [0.192, 5.122, 16.012], [1.027, 1.058, 5.99], [6.178, 2.944, 9.428], [3.034, 5.487, 8.175], [6.447, 2.821, 15.373], [7.544, 6.204, 6.898], [1.164, 7.72, 10.78], [8.376, 9.32, 8.139], [5.719, 1.576, 16.042], [8.691, 2.632, 11.373], [3.107, 3.1, 7.284], [0.102, 6.146, 7.12], [7.594, 2.522, 5.726], [7.888, 10.376, 5.858], [8.308, 1.444, 12.361], [9.104, 5.886, 6.591], [1.35, 9.315, 8.32], [3.616, 1.024, 14.155], [9.79, 0.136, 10.022], [10.053, 5.596, 11.14], [2.081, 4.222, 7.82], [1.308, 1.248, 7.595], [0.946, 4.78, 6.812], [2.177, 1.953, 5.211], [3.882, 1.15, 12.549], [8.712, 1.345, 7.919], [7.641, 6.724, 14.456], [7.343, 9.203, 6.858], [6.665, 4.953, 6.318], [6.906, 0.919, 16.929], [1.139, 9.95, 5.731], [5.017, 2.254, 10.409], [3.966, 2.488, 11.608], [8.544, 0.18, 9.043], [5.803, 9.532, 7.25], [6.145, 2.661, 7.789], [0.892, 7.412, 6.47], [7.179, 6.339, 8.477], [10.282, 2.673, 11.049], [1.261, 3.544, 9.078], [8.309, 0.034, 13.185], [2.012, 0.276, 8.707], [4.918, 3.121, 5.473], [2.475, 3.031, 11.294], [10.025, 1.533, 5.629], [1.748, 0.999, 10.11], [3.407, 4.056, 13.985], [5.696, 4.499, 9.603], [3.613, 2.255, 5.984], [4.403, 3.7, 12.694], [9.695, 9.683, 13.116], [2.07, 9.585, 21.94], [9.076, 7.914, 23.07], [0.337, 5.477, 21.462], [5.646, 7.098, 17.426], [9.088, 2.494, 20.781], [9.388, 9.452, 15.692], [9.086, 4.488, 21.967], [3.976, 6.18, 16.636], [5.515, 7.833, 19.341], [7.327, 6.669, 23.198], [7.577, 5.492, 15.516], [7.327, 1.005, 20.645], [5.575, 1.522, 22.644], [2.351, 10.151, 17.707], [7.406, 8.769, 19.739], [2.39, 7.322, 17.399], [0.163, 0.307, 16.438], [5.395, 1.939, 19.076], [3.818, 0.186, 22.477], [7.319, 0.186, 22.488], [5.574, 7.922, 23.063], [3.696, 8.916, 19.701], [3.843, 3.63, 20.306], [8.718, 9.351, 17.656], [0.39, 2.821, 17.234], [3.829, 9.108, 23.78], [2.731, 4.525, 17.162], [9.077, 1.518, 22.66], [0.581, 1.056, 18.215], [2.217, 8.994, 16.014], [3.941, 0.311, 18.796], [3.837, 5.481, 21.46], [3.845, 6.29, 19.511], [2.076, 1.522, 22.642], [7.123, 6.153, 19.511], [2.066, 7.015, 21.263], [7.205, 5.506, 17.553], [3.716, 1.041, 20.707], [7.001, 9.678, 12.803], [2.373, 2.015, 18.846], [2.033, 2.572, 20.89], [5.587, 4.494, 21.957], [8.502, 4.016, 17.848], [0.316, 0.184, 22.487], [5.568, 7.014, 21.258], [3.827, 6.667, 23.201], [1.926, 4.616, 13.946], [0.322, 9.104, 23.788], [5.564, 9.746, 18.352], [7.434, 0.086, 18.695], [7.316, 9.107, 23.789], [8.387, 3.964, 12.363], [2.086, 4.492, 21.959], [0.327, 6.663, 23.207], [7.376, 3.54, 20.472], [7.342, 5.478, 21.46], [0.29, 3.611, 20.214], [9.119, 1.415, 18.836], [3.098, 2.529, 14.646], [5.576, 9.587, 21.928], [4.0, 3.355, 18.196], [0.392, 8.841, 19.299], [10.32, 4.835, 17.878], [9.17, 7.837, 19.233], [5.662, 2.608, 20.936], [2.073, 7.917, 23.068], [5.372, 4.587, 17.53], [0.438, 6.138, 19.459], [0.458, 1.118, 20.623], [9.08, 7.011, 21.262], [9.07, 9.581, 21.943], [2.086, 7.739, 19.336], [10.354, 9.347, 11.288], [6.254, 6.741, 13.685], [0.502, 6.304, 14.183], [3.733, 7.832, 15.365], [4.32, 4.98, 14.936], [6.332, 4.359, 13.837], [6.935, 8.816, 10.703], [3.063, 7.144, 9.473], [5.693, 8.816, 14.42], [4.328, 1.743, 16.934], [1.516, 3.681, 15.803], [0.511, 8.255, 15.357], [8.623, 2.314, 16.262], [9.046, 6.559, 17.718], [7.924, 8.115, 15.183], [8.823, 6.314, 13.335]]}, "structure_after_r2SCAN": {"cell_angstrom": [10.5, 10.5, 29.0], "elements": "Si O Si O O O O Si Si Si O Si Si O O O O O Si O O O Si Si O O Si O O Si Si O Si O O O O O Si O O Si O O O O O Si Si O O O O Si Si O O O O O O Si Si O O O O Si O Si O O O Hf Hf O Hf Hf O Hf Hf O O O O O O O O O Hf Hf Hf O O O O O O O Hf Hf Hf Hf O O O O Hf O O O Hf O O Hf O O O O O Hf O O O O O Hf O O O O Hf O Hf Hf Hf Hf O O O O O Hf Mg O Ca O O Ca Ca Ca Ca O Mg O Ca O O O", "tags": "1111100100001101100111010101011000010011100001010010110000011100101110112221112112112111112221111212111212121111121222121121221211121111121112211111111111111111", "positions_angstrom": [[6.301, 5.978, 9.783], [8.469, 0.466, 14.735], [1.26, 2.569, 10.332], [5.257, 0.656, 14.695], [7.141, 0.264, 9.81], [4.228, 0.771, 6.158], [3.615, 0.023, 8.513], [10.403, 6.975, 10.219], [8.544, 1.323, 6.274], [1.654, 8.799, 6.778], [7.317, 7.693, 6.256], [6.32, 3.353, 6.31], [8.703, 5.564, 11.83], [7.701, 2.909, 10.103], [10.498, 6.438, 8.7], [7.364, 5.967, 11.05], [9.179, 7.922, 10.626], [3.289, 8.769, 6.609], [4.272, 9.977, 7.128], [5.273, 7.161, 10.085], [2.806, 10.338, 14.522], [0.318, 5.072, 15.824], [1.027, 1.058, 5.99], [6.201, 2.952, 9.41], [3.034, 5.487, 8.175], [6.614, 2.849, 15.296], [7.544, 6.204, 6.898], [1.239, 7.727, 10.759], [8.376, 9.32, 8.139], [5.888, 1.586, 15.93], [8.725, 2.663, 11.344], [3.107, 3.1, 7.284], [0.102, 6.146, 7.12], [7.594, 2.522, 5.726], [7.888, 10.376, 5.858], [8.333, 1.496, 12.352], [9.104, 5.886, 6.591], [1.35, 9.315, 8.32], [3.76, 1.02, 14.072], [9.799, 0.138, 10.009], [10.149, 5.596, 11.126], [2.081, 4.222, 7.82], [1.308, 1.248, 7.595], [0.946, 4.78, 6.812], [2.177, 1.953, 5.211], [3.946, 1.132, 12.46], [8.712, 1.345, 7.919], [7.737, 6.752, 14.386], [7.343, 9.203, 6.858], [6.665, 4.953, 6.318], [7.053, 0.918, 16.835], [1.139, 9.95, 5.731], [5.03, 2.225, 10.319], [4.014, 2.472, 11.531], [8.544, 0.18, 9.043], [5.803, 9.532, 7.25], [6.145, 2.661, 7.789], [0.892, 7.412, 6.47], [7.179, 6.339, 8.477], [10.321, 2.678, 11.055], [1.264, 3.537, 9.069], [8.379, 0.07, 13.133], [2.012, 0.276, 8.707], [4.918, 3.121, 5.473], [2.521, 3.035, 11.266], [10.025, 1.533, 5.629], [1.762, 0.996, 10.114], [3.542, 4.046, 13.878], [5.713, 4.499, 9.626], [3.613, 2.255, 5.984], [4.52, 3.681, 12.588], [9.783, 9.726, 13.077], [2.265, 9.518, 21.79], [9.271, 7.847, 22.92], [0.532, 5.41, 21.312], [5.806, 7.071, 17.302], [9.279, 2.43, 20.634], [9.565, 9.423, 15.498], [9.28, 4.42, 21.817], [4.111, 6.154, 16.549], [5.707, 7.797, 19.208], [7.521, 6.602, 23.048], [7.706, 5.49, 15.407], [7.514, 0.946, 20.495], [5.769, 1.454, 22.494], [2.53, 10.089, 17.616], [7.595, 8.724, 19.615], [2.489, 7.265, 17.273], [0.392, 0.184, 16.314], [5.556, 1.907, 18.933], [4.012, 0.119, 22.327], [7.513, 0.118, 22.339], [5.768, 7.855, 22.914], [3.89, 8.861, 19.57], [4.027, 3.574, 20.177], [8.914, 9.309, 17.517], [0.551, 2.762, 17.073], [4.023, 9.041, 23.63], [2.851, 4.488, 17.056], [9.271, 1.45, 22.51], [0.771, 1.022, 18.07], [2.322, 8.951, 15.911], [4.132, 0.257, 18.659], [4.031, 5.413, 21.31], [4.025, 6.224, 19.355], [2.27, 1.454, 22.492], [7.323, 6.11, 19.369], [2.26, 6.948, 21.113], [7.365, 5.445, 17.425], [3.913, 0.978, 20.565], [7.104, 9.676, 12.758], [2.55, 1.969, 18.714], [2.225, 2.51, 20.756], [5.782, 4.427, 21.807], [8.683, 3.982, 17.713], [0.51, 0.116, 22.337], [5.762, 6.947, 21.108], [4.021, 6.6, 23.051], [2.067, 4.6, 13.812], [0.517, 9.036, 23.639], [5.76, 9.704, 18.233], [7.639, 0.029, 18.546], [7.51, 9.04, 23.639], [8.45, 4.01, 12.317], [2.28, 4.424, 21.809], [0.522, 6.596, 23.057], [7.569, 3.479, 20.327], [7.536, 5.411, 21.31], [0.484, 3.538, 20.093], [9.313, 1.375, 18.688], [3.231, 2.524, 14.556], [5.77, 9.52, 21.778], [4.149, 3.324, 18.07], [0.565, 8.784, 19.207], [10.502, 4.821, 17.696], [9.342, 7.789, 19.083], [5.855, 2.543, 20.792], [2.267, 7.85, 22.919], [5.517, 4.561, 17.412], [0.636, 6.073, 19.312], [0.65, 1.047, 20.48], [9.274, 6.944, 21.112], [9.265, 9.514, 21.793], [2.262, 7.702, 19.212], [10.429, 9.361, 11.251], [6.343, 6.761, 13.628], [0.63, 6.26, 13.964], [3.867, 7.813, 15.292], [4.446, 4.968, 14.836], [6.447, 4.371, 13.743], [6.999, 8.773, 10.68], [3.118, 7.177, 9.422], [5.782, 8.822, 14.367], [4.483, 1.724, 16.801], [1.661, 3.638, 15.652], [0.663, 8.198, 15.138], [8.785, 2.3, 16.152], [9.223, 6.511, 17.572], [8.021, 8.134, 15.125], [8.909, 6.372, 13.257]]}, "run_times": ["melt and quench of 2 cells with the learned potential PET-MAD, 64 runs (160 atoms): 1,933 to 5,438 s each on 4 vCPUs (AMD EPYC, Intel Xeon).", "r²SCAN relaxation, 127 runs (160 atoms): 93 to 488 s each on 16 vCPUs (AMD EPYC, Intel Xeon).", "HSE06 single point, 4 runs (160 atoms): 426 to 916 s each on 16 vCPUs (AMD EPYC, Intel Xeon)."]}